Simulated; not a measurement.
{"formula": "C8H18Cl3O5Pr", "space_group": "P-1", "property": "electric field gradients and quadrupole couplings", "method": {"name": "r²SCAN+rVV10", "program": "our DFT code", "known_error": "In our tests on 74 crystals, 83 quadrupole couplings of various elements lay typically 10% from the measured ones, and within 25% four times in five, though small ones can be far off."}, "notes": ["The gradients are for atoms at rest. Vzz is the tensor's principal value of largest size. A coupling is the size of eQVzz/h, for the isotope's tabulated quadrupole moment Q (Stone, IAEA, INDC(NDS)-0833, 2021). A site's number counts its element's sites in the structure's order.", "Our tests had no ²H. Where water or a CH₃, NH₃ or NH₄ group turns, a measured coupling is an average, and can be far smaller.", "Any hyperfine field from the 4f moments of Pr is left out.", "The remaining notes are on the crystal's structure and ground state.", "Pr is calculated as trivalent, with its 4f electrons held in the core, so their moment and levels are left out. Its PAW file is pslibrary's, regenerated with an added f projector that was set by agreement with VASP.", "Pr's filled 4f level can really lie above the anions' bands, and narrow the gap greatly.", "The gap in r²SCAN+rVV10 is usually too narrow, unless a real 4f level lies inside it."], "caution": "Some of these results are doubtful; see the notes after them.", "structure": {"cell": {"a": 8.384, "b": 9.32, "c": 9.5, "alpha": 86.28, "beta": 72.52, "gamma": 78.02}, "sites": [["Pr", "2i", 0.0067, 0.2973, 0.1655], ["H", "2i", -0.0011, 0.8931, 0.4517], ["H", "2i", 0.1092, 0.74, 0.3368], ["H", "2i", 0.1326, 0.3758, 0.5795], ["H", "2i", 0.1448, 0.0647, 0.8119], ["H", "2i", 0.1583, 0.8848, 0.0125], ["H", "2i", 0.1965, 0.5105, 0.3392], ["H", "2i", 0.2337, 0.2072, 0.4836], ["H", "2i", 0.264, 0.3556, 0.8717], ["H", "2i", 0.3036, 0.8744, 0.4028], ["H", "2i", 0.3303, 0.6899, 0.4721], ["H", "2i", 0.3394, 1, 0.8554], ["H", "2i", 0.3699, 0.9825, 0.5845], ["H", "2i", 0.3864, 0.4041, 0.3672], ["H", "2i", 0.3875, 0.4706, 0.0707], ["H", "2i", 0.427, 0.8075, 0.6645], ["H", "2i", 0.4717, 0.1437, 0.9966], ["H", "2i", 0.4562, 0.6652, 0.8765], ["H", "2i", 0.4715, 0.7135, 0.1297], ["C", "2i", 0.0815, 0.7847, 0.4471], ["C", "2i", 0.1624, 0.3189, 0.475], ["C", "2i", 0.2421, 0.7958, 0.4799], ["C", "2i", 0.243, 0.9676, 0.8152], ["C", "2i", 0.2643, 0.3987, 0.3504], ["C", "2i", 0.322, 0.9001, 0.6651], ["C", "2i", 0.4232, 0.3546, 0.0963], ["C", "2i", 0.4345, 0.2592, 0.9707], ["O", "2i", 0.0078, 0.3083, 0.4439], ["O", "2i", 0.168, 0.8588, 0.9111], ["O", "2i", 0.1908, 0.8504, 0.6274], ["O", "2i", 0.2709, 0.2775, 0.9461], ["O", "2i", 0.2905, 0.3173, 0.2199], ["Cl", "2i", 0.0683, 0.6012, 0.1094], ["Cl", "2i", 0.192, 0.0105, 0.1752], ["Cl", "2i", 0.313, 0.5152, 0.7103]], "relaxed_in": "r²SCAN+rVV10", "starting_structure": "a measured one from the Crystallography Open Database"}, "values": {"sites": {"Pr": {"Vzz_1e21_V_per_m2": null}, "H1": {"Vzz_1e21_V_per_m2": 2.62, "asymmetry": 0.08, "isotope": "2H", "quadrupole_coupling_size_MHz": 0.181, "highest_NQR_line_MHz": 0.139}, "H2": {"Vzz_1e21_V_per_m2": 2.58, "asymmetry": 0.07, "isotope": "2H", "quadrupole_coupling_size_MHz": 0.179, "highest_NQR_line_MHz": 0.137}, "H3": {"Vzz_1e21_V_per_m2": 2.59, "asymmetry": 0.07, "isotope": "2H", "quadrupole_coupling_size_MHz": 0.179, "highest_NQR_line_MHz": 0.137}, "H4": {"Vzz_1e21_V_per_m2": 2.61, "asymmetry": 0.08, "isotope": "2H", "quadrupole_coupling_size_MHz": 0.181, "highest_NQR_line_MHz": 0.139}, "H5": {"Vzz_1e21_V_per_m2": 3.33, "asymmetry": 0.15, "isotope": "2H", "quadrupole_coupling_size_MHz": 0.23, "highest_NQR_line_MHz": 0.182}, "H6": {"Vzz_1e21_V_per_m2": 2.67, "asymmetry": 0.06, "isotope": "2H", "quadrupole_coupling_size_MHz": 0.184, "highest_NQR_line_MHz": 0.141}, "H7": {"Vzz_1e21_V_per_m2": 2.63, "asymmetry": 0.09, "isotope": "2H", "quadrupole_coupling_size_MHz": 0.182, "highest_NQR_line_MHz": 0.14}, "H8": {"Vzz_1e21_V_per_m2": 3.25, "asymmetry": 0.15, "isotope": "2H", "quadrupole_coupling_size_MHz": 0.224, "highest_NQR_line_MHz": 0.177}, "H9": {"Vzz_1e21_V_per_m2": 2.61, "asymmetry": 0.09, "isotope": "2H", "quadrupole_coupling_size_MHz": 0.181, "highest_NQR_line_MHz": 0.139}, "H10": {"Vzz_1e21_V_per_m2": 2.57, "asymmetry": 0.08, "isotope": "2H", "quadrupole_coupling_size_MHz": 0.177, "highest_NQR_line_MHz": 0.136}, "H11": {"Vzz_1e21_V_per_m2": 2.68, "asymmetry": 0.08, "isotope": "2H", "quadrupole_coupling_size_MHz": 0.186, "highest_NQR_line_MHz": 0.143}, "H12": {"Vzz_1e21_V_per_m2": 2.66, "asymmetry": 0.07, "isotope": "2H", "quadrupole_coupling_size_MHz": 0.184, "highest_NQR_line_MHz": 0.141}, "H13": {"Vzz_1e21_V_per_m2": 2.56, "asymmetry": 0.07, "isotope": "2H", "quadrupole_coupling_size_MHz": 0.177, "highest_NQR_line_MHz": 0.136}, "H14": {"Vzz_1e21_V_per_m2": 2.64, "asymmetry": 0.08, "isotope": "2H", "quadrupole_coupling_size_MHz": 0.182, "highest_NQR_line_MHz": 0.141}, "H15": {"Vzz_1e21_V_per_m2": 2.64, "asymmetry": 0.06, "isotope": "2H", "quadrupole_coupling_size_MHz": 0.182, "highest_NQR_line_MHz": 0.139}, "H16": {"Vzz_1e21_V_per_m2": 2.7, "asymmetry": 0.09, "isotope": "2H", "quadrupole_coupling_size_MHz": 0.187, "highest_NQR_line_MHz": 0.144}, "H17": {"Vzz_1e21_V_per_m2": 2.58, "asymmetry": 0.09, "isotope": "2H", "quadrupole_coupling_size_MHz": 0.178, "highest_NQR_line_MHz": 0.138}, "H18": {"Vzz_1e21_V_per_m2": 2.69, "asymmetry": 0.08, "isotope": "2H", "quadrupole_coupling_size_MHz": 0.186, "highest_NQR_line_MHz": 0.143}, "C1": {"Vzz_1e21_V_per_m2": 4.57, "asymmetry": 0.16}, "C2": {"Vzz_1e21_V_per_m2": 4.46, "asymmetry": 0.22}, "C3": {"Vzz_1e21_V_per_m2": 4.48, "asymmetry": 0.18}, "C4": {"Vzz_1e21_V_per_m2": 4.27, "asymmetry": 0.19}, "C5": {"Vzz_1e21_V_per_m2": 4.39, "asymmetry": 0.19}, "C6": {"Vzz_1e21_V_per_m2": 4.1, "asymmetry": 0.03}, "C7": {"Vzz_1e21_V_per_m2": 4.62, "asymmetry": 0.11}, "C8": {"Vzz_1e21_V_per_m2": 4.25, "asymmetry": 0.19}, "O1": {"Vzz_1e21_V_per_m2": -18.6, "asymmetry": 0.71, "isotope": "17O", "quadrupole_coupling_size_MHz": 11.5, "highest_NQR_line_MHz": 3.19}, "O2": {"Vzz_1e21_V_per_m2": -16.5, "asymmetry": 0.8, "isotope": "17O", "quadrupole_coupling_size_MHz": 10.2, "highest_NQR_line_MHz": 2.79}, "O3": {"Vzz_1e21_V_per_m2": -18.5, "asymmetry": 0.82, "isotope": "17O", "quadrupole_coupling_size_MHz": 11.4, "highest_NQR_line_MHz": 3.11}, "O4": {"Vzz_1e21_V_per_m2": -15.6, "asymmetry": 0.88, "isotope": "17O", "quadrupole_coupling_size_MHz": 9.65, "highest_NQR_line_MHz": 2.6}, "O5": {"Vzz_1e21_V_per_m2": -18.0, "asymmetry": 0.85, "isotope": "17O", "quadrupole_coupling_size_MHz": 11.1, "highest_NQR_line_MHz": 3.02}, "Cl1": {"Vzz_1e21_V_per_m2": -5.24, "asymmetry": 0.71, "Vzz_axis": "at 20° to the line to its nearest atom, an H", "isotope": "35Cl", "quadrupole_coupling_size_MHz": 10.3, "highest_NQR_line_MHz": 5.59}, "Cl2": {"Vzz_1e21_V_per_m2": -4.5, "asymmetry": 0.75, "Vzz_axis": "at 88° to the line to its nearest atom, an H", "isotope": "35Cl", "quadrupole_coupling_size_MHz": 8.9, "highest_NQR_line_MHz": 4.85}, "Cl3": {"Vzz_1e21_V_per_m2": 3.14, "asymmetry": 0.94, "Vzz_axis": "at 77° to the line to its nearest atom, an H", "isotope": "35Cl", "quadrupole_coupling_size_MHz": 6.2, "highest_NQR_line_MHz": 3.53}}}, "ground_state": {"method": "r²SCAN+rVV10", "program": "our DFT code", "energy_above_hull_meV_per_atom": 167, "magnetic_order_without_4f_moments": "none"}, "notes_on_the_results": {"notes": ["In 10²¹ V/m², Vzz comes out as −7.06 (asymmetry 0.77) at Pr. That isn't given as a value, since the 4f electrons are frozen as a round shell, which leaves out their own gradient.", "By Löwdin's projections, Cl1's p orbital along the axis of Vzz holds 1.92 electrons, and the two across it 1.83 each on average; Cl2's p orbital along the axis of Vzz holds 1.93 electrons, and the two across it 1.84 each on average; Cl3's p orbital along the axis of Vzz holds 1.83 electrons, and the two across it 1.89 each on average. These counts move charge from anions to cations, so they compare only between sites with like neighbours, and to about 0.03 electron. In our tests an imbalance of under 0.2 electron followed the gradient poorly.", "Where the asymmetry is near 1, Vzz's sign and axis say little."]}, "run_times": {"this_property": ["Our DFT code, r²SCAN+rVV10 single point with electric field gradients (70 atoms, 72 k-points): 58 s on 16 vCPUs (Intel Xeon).", "Our DFT code, r²SCAN+rVV10 single point (70 atoms, 72 k-points): 50 s on 16 vCPUs (AMD EPYC).", "Together these used 29 vCPU-minutes."]}}